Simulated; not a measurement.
{"formula": "Zr2IrGa3", "space_group": "Cm", "property": "plasma frequency and Fermi velocity", "method": {"name": "r²SCAN", "program": "The DFT code and BoltzTraP2 26.3.1", "known_error": "In our tests on 28 metals, its plasma frequencies missed the measured ones by 13% in the median and were mostly too high, most of all in the magnets Fe and FeSn, at 1.7 and 2.6 times the measured."}, "notes": ["BoltzTraP2 interpolated the bands from 544 irreducible k-points. The sums over the Fermi surface are at 300 K, without spin–orbit coupling. The plasma frequency is Drude's, unscreened. All electrons are taken to have one mean free path λ, which isn't calculated. Correlations that make electrons heavier are left out."], "values": {"plasma_frequency_eV": 3.08, "rms_fermi_velocity_1e5_m_per_s": 3.43, "resistivity_times_mean_free_path_1e-16_ohm_m2": 19.5, "lowest_plasma_frequency_eV": 2.71, "highest_plasma_frequency_eV": 3.49, "resistivity_times_mean_free_path_along_best_axis_1e-16_ohm_m2": 15.6, "resistivity_times_mean_free_path_along_worst_axis_1e-16_ohm_m2": 23.0}, "structure": {"cell": {"a": 9.872, "b": 4.28, "c": 6.527, "beta": 130.9}, "sites": [["Zr", "2a", 0, 0, 0], ["Zr", "2a", 0.0822, 0, 0.5868], ["Ir", "2a", 0.3694, 0, 0.5875], ["Ga", "2a", 0.3725, 0, 0.1912], ["Ga", "2a", 0.697, 0, 0.9704], ["Ga", "2a", 0.7034, 0, 0.4117]], "relaxed_in": "r²SCAN", "starting_structure": "a calculated one from the Alexandria database"}, "ground_state": {"method": "r²SCAN", "program": "dft", "energy_above_hull_meV_per_atom": 59, "magnetic_order": "none"}, "notes_on_the_results": {"notes": ["The plasma frequency is 3.49 eV at 5° from the normal to the bc plane, 2.99 along b and 2.71 at 5° from c, with a root mean square of 3.08. On their own k-mesh, these sums have 0.54 states per eV and atom at the Fermi level.", "The resistivity times λ is 15.6 × 10⁻¹⁶ Ω m² at 5° from the normal to the bc plane, 21.4 along b and 23.0 at 5° from c, with a harmonic mean of 19.5."]}, "run_times": {"this_property": ["r²SCAN single point with band energies, 3 runs (6 atoms, 486 k-points): from 8 s (bands at 320 k-points) to 11 s (bands at 205 k-points) on 16 vCPUs, summing to 29 s.", "BoltzTraP2, band interpolation and Boltzmann transport, 2 runs (6 atoms): 4 s (4 bands, 205 irreducible k-points) and 4 s (5 bands, 544 irreducible k-points) on 4 vCPUs (AMD EPYC).", "Together these used 8.3 vCPU-minutes."]}}